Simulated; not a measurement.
{"material": "amorphous Hf₀.₆La₀.₄O₁.₈ on monolayer MoTe₂", "family": "amorphous insulators on monolayer channels", "design": {"channel": "MoTe2", "host": "Hf", "guest": "La", "share": 0.4, "nitrogen": 0}, "what": "one cell of amorphous Hf₀.₆La₀.₄O₁.₈", "formula": "Hf21La14O63", "method": "Quenched from the melt with the learned potential PET-MAD, which also gave the vibrations, and relaxed with its cell in r²SCAN (our DFT code). The gap with vibrations is from one snapshot, so its difference from the gap at rest is noisy. A gap is at Γ. It passes over one filled level for every 20 anions, and up to as many empty ones that are spread over fewer than ten atoms. The optical permittivity is from r²SCAN in VASP.", "check_against_measurements": {"summary": "This method failed its check, against 20 barriers for holes by photoemission on MoS₂ and WS₂ of one or more layers. A change of insulator was 1.31 eV off (root mean square), where 0.5 was allowed and predicting no change gives 1.28. The values were 1.0 eV off, and the worst, one each of TiO₂ and ZnO, 2.5 eV. Three changes of channel on silica were 0.95 eV off, against 0.57. Six conduction edges by internal photoemission were from 0.4 eV too low to 1.4 eV too high. These figures are from before hydrogen was tethered to the anions in the melt. The channel's gap, which the barrier for electrons subtracts, is unchecked, as are the density, the permittivity and the bonds.", "properties": {}}, "caveats": ["By our own rule, a cell is partly crystallised if its cations' strongest Bragg peak is over half a perfect crystal's. Glassy ones have 0.15 to 0.4 of it, and some lie between.", "The hybrid's gaps of these glasses can miss those of real films by about 2 eV either way. Silica's is 9.9 eV against a measured 8.9 (Afanas'ev and Stesmans, 2000)."], "quench_ps": 14.4, "partly_crystallised": false, "density_g_cm3": 7.614, "optical_permittivity_zz": 4.104, "gap_ev": {"r2scan": 4.402, "hse06": 5.449, "dielectric_dependent_pbe0": 6.141, "dielectric_dependent_pbe0_with_vibrations": 5.842}, "cations": {"Hf": {"anions_around": 5.81, "median_bond_angstrom": 2.073}, "La": {"anions_around": 7.0, "median_bond_angstrom": 2.478}}, "largest_force_left_ev_angstrom": 0.035, "structure_from_learned_potential": {"lattice_angstrom": [[11.309, 0.0, 0.0], [0.0, 11.309, 0.0], [0.0, 0.0, 11.309]], "sites_fractional": [["Hf", 0.9292, 0.2442, 0.6956], ["O", 0.1977, 0.2301, 0.3442], ["O", 0.1922, 0.6558, 0.4161], ["O", 0.5974, 0.8098, 0.5527], ["Hf", 0.3532, 0.1373, 0.3721], ["La", 0.6418, 0.2396, 0.5052], ["La", 0.0859, 0.0035, 0.5636], ["Hf", 0.674, 0.28, 0.9025], ["O", 0.4051, 0.8139, 0.3683], ["O", 0.7586, 0.424, 0.8277], ["O", 0.7755, 0.7666, 0.0884], ["Hf", 0.4483, 0.9053, 0.5183], ["O", 0.8846, 0.9171, 0.9223], ["O", 0.4596, 0.3421, 0.7065], ["O", 0.5451, 0.1622, 0.8425], ["La", 0.0947, 0.0883, 0.1964], ["Hf", 0.3956, 0.4259, 0.5423], ["O", 0.6021, 0.8705, 0.8329], ["Hf", 0.9675, 0.7958, 0.7826], ["La", 0.7111, 0.5839, 0.9659], ["O", 0.0199, 0.89, 0.1942], ["O", 0.5722, 0.4415, 0.5014], ["O", 0.0296, 0.6666, 0.1367], ["O", 0.2943, 0.0279, 0.2355], ["La", 0.8555, 0.7512, 0.4889], ["Hf", 0.9188, 0.5236, 0.1992], ["O", 0.8575, 0.3854, 0.2927], ["O", 0.9293, 0.471, 0.0291], ["La", 0.3915, 0.1845, 0.0162], ["Hf", 0.062, 0.3578, 0.0083], ["Hf", 0.4771, 0.7465, 0.8062], ["O", 0.7383, 0.5567, 0.1702], ["O", 0.7673, 0.126, 0.9173], ["O", 0.7653, 0.8469, 0.3312], ["Hf", 0.8708, 0.5349, 0.724], ["Hf", 0.3969, 0.8926, 0.1866], ["O", 0.5782, 0.865, 0.2016], ["Hf", 0.8204, 0.2257, 0.2051], ["O", 0.0029, 0.6523, 0.6751], ["O", 0.4813, 0.0284, 0.0812], ["Hf", 0.4305, 0.1683, 0.7059], ["O", 0.347, 0.8401, 0.0221], ["O", 0.1908, 0.4589, 0.9429], ["O", 0.9373, 0.4075, 0.6203], ["O", 0.3229, 0.5222, 0.1706], ["La", 0.3854, 0.4771, 0.8443], ["La", 0.2204, 0.6781, 0.6238], ["O", 0.9958, 0.2742, 0.86], ["O", 0.5262, 0.05, 0.6171], ["O", 0.0799, 0.4205, 0.2066], ["O", 0.0275, 0.1985, 0.5589], ["O", 0.4158, 0.6138, 0.5005], ["La", 0.0223, 0.3411, 0.4176], ["O", 0.3767, 0.8388, 0.6695], ["La", 0.2356, 0.9259, 0.8705], ["Hf", 0.9486, 0.8101, 0.0597], ["O", 0.5173, 0.6386, 0.9447], ["O", 0.3108, 0.445, 0.3856], ["O", 0.7567, 0.6083, 0.6265], ["O", 0.2546, 0.7542, 0.2165], ["O", 0.5231, 0.609, 0.7123], ["O", 0.0406, 0.8546, 0.4356], ["O", 0.2036, 0.2593, 0.0876], ["O", 0.2943, 0.0247, 0.5002], ["O", 0.666, 0.2312, 0.3056], ["Hf", 0.6718, 0.713, 0.2453], ["O", 0.7368, 0.0511, 0.4802], ["Hf", 0.2555, 0.3693, 0.2281], ["Hf", 0.0886, 0.7473, 0.3034], ["O", 0.9569, 0.6285, 0.345], ["Hf", 0.5939, 0.623, 0.5436], ["O", 0.5199, 0.3588, 0.9794], ["Hf", 0.6786, 0.9992, 0.324], ["O", 0.4098, 0.2673, 0.2267], ["O", 0.8713, 0.872, 0.6568], ["O", 0.1004, 0.0296, 0.9879], ["La", 0.7138, 0.995, 0.6944], ["O", 0.7197, 0.3123, 0.0731], ["O", 0.2771, 0.4852, 0.6586], ["La", 0.2262, 0.6538, 0.0299], ["O", 0.5182, 0.6191, 0.2496], ["O", 0.3051, 0.1195, 0.8139], ["O", 0.7573, 0.2131, 0.6816], ["O", 0.9509, 0.1734, 0.3172], ["O", 0.7627, 0.0542, 0.1775], ["O", 0.0772, 0.7821, 0.9336], ["O", 0.8627, 0.665, 0.8576], ["Hf", 0.9487, 0.0939, 0.9238], ["O", 0.9565, 0.2047, 0.0761], ["O", 0.121, 0.8617, 0.7101], ["Hf", 0.3524, 0.6335, 0.3279], ["O", 0.5056, 0.0324, 0.375], ["O", 0.9685, 0.0732, 0.7487], ["La", 0.662, 0.9531, 0.0144], ["O", 0.7012, 0.6381, 0.4019], ["O", 0.4141, 0.2428, 0.5104], ["La", 0.5744, 0.4061, 0.2031], ["O", 0.3047, 0.684, 0.8304]]}, "structure_after_r2scan": {"lattice_angstrom": [[10.924, -0.222, -0.089], [-0.222, 11.553, -0.184], [-0.089, -0.184, 11.587]], "sites_fractional": [["Hf", 0.9344, 0.2499, 0.703], ["O", 0.202, 0.2121, 0.3354], ["O", 0.2012, 0.6834, 0.4166], ["O", 0.6059, 0.7986, 0.5604], ["Hf", 0.3441, 0.116, 0.3855], ["La", 0.6363, 0.2176, 0.5094], ["La", 0.0923, 0.004, 0.5918], ["Hf", 0.6765, 0.27, 0.8799], ["O", 0.4296, 0.8223, 0.3661], ["O", 0.779, 0.413, 0.8238], ["O", 0.77, 0.7726, 0.0844], ["Hf", 0.4616, 0.9035, 0.5212], ["O", 0.8873, 0.9136, 0.9242], ["O", 0.4276, 0.3362, 0.7], ["O", 0.5191, 0.1689, 0.843], ["La", 0.0958, 0.0946, 0.1888], ["Hf", 0.3787, 0.4156, 0.5407], ["O", 0.5892, 0.8847, 0.8262], ["Hf", 0.9647, 0.787, 0.7921], ["La", 0.7063, 0.5563, 0.9702], ["O", 0.0226, 0.896, 0.197], ["O", 0.5707, 0.4279, 0.4927], ["O", 0.0253, 0.6727, 0.1402], ["O", 0.2945, 0.0258, 0.237], ["La", 0.8505, 0.7555, 0.4916], ["Hf", 0.9283, 0.5226, 0.204], ["O", 0.833, 0.3897, 0.2839], ["O", 0.9302, 0.4632, 0.0373], ["La", 0.4469, 0.2255, 0.0581], ["Hf", 0.069, 0.357, 0.0169], ["Hf", 0.4822, 0.7426, 0.791], ["O", 0.7486, 0.5691, 0.1726], ["O", 0.7626, 0.1116, 0.9037], ["O", 0.7664, 0.8501, 0.3368], ["Hf", 0.868, 0.5307, 0.7174], ["Hf", 0.4012, 0.9017, 0.1825], ["O", 0.5865, 0.8823, 0.1999], ["Hf", 0.8128, 0.2244, 0.1927], ["O", 0.0039, 0.6496, 0.6802], ["O", 0.4771, 0.0398, 0.0799], ["Hf", 0.4137, 0.1628, 0.6988], ["O", 0.3593, 0.8368, 0.0255], ["O", 0.195, 0.4662, 0.9524], ["O", 0.9384, 0.4017, 0.6202], ["O", 0.2896, 0.5371, 0.2038], ["La", 0.3815, 0.4802, 0.8349], ["La", 0.2141, 0.6783, 0.6219], ["O", 0.0108, 0.2692, 0.8634], ["O", 0.5266, 0.0515, 0.619], ["O", 0.0715, 0.4064, 0.2114], ["O", 0.0326, 0.1967, 0.5702], ["O", 0.418, 0.5853, 0.468], ["La", 0.0271, 0.3282, 0.4243], ["O", 0.3788, 0.8249, 0.651], ["La", 0.2495, 0.9289, 0.8778], ["Hf", 0.9503, 0.8124, 0.0633], ["O", 0.5302, 0.6429, 0.9206], ["O", 0.2438, 0.4118, 0.4204], ["O", 0.7573, 0.5919, 0.6085], ["O", 0.2555, 0.7732, 0.217], ["O", 0.5075, 0.6002, 0.693], ["O", 0.0363, 0.8609, 0.4445], ["O", 0.2239, 0.2718, 0.0942], ["O", 0.2937, 0.0035, 0.4978], ["O", 0.6797, 0.203, 0.3156], ["Hf", 0.6744, 0.7282, 0.2348], ["O", 0.7433, 0.0438, 0.4876], ["Hf", 0.2583, 0.3732, 0.2463], ["Hf", 0.0867, 0.7633, 0.3096], ["O", 0.9577, 0.6373, 0.3463], ["Hf", 0.5901, 0.6185, 0.5402], ["O", 0.5472, 0.3873, 0.9336], ["Hf", 0.6898, 0.0076, 0.322], ["O", 0.4354, 0.3237, 0.2399], ["O", 0.8712, 0.8603, 0.6673], ["O", 0.1078, 0.0326, 0.982], ["La", 0.7246, 0.9956, 0.7022], ["O", 0.6887, 0.2709, 0.0617], ["O", 0.2707, 0.4932, 0.6534], ["La", 0.2286, 0.6596, 0.0343], ["O", 0.5127, 0.6398, 0.2221], ["O", 0.2634, 0.0874, 0.7455], ["O", 0.7495, 0.2157, 0.6949], ["O", 0.9486, 0.183, 0.3057], ["O", 0.7748, 0.0491, 0.1721], ["O", 0.0797, 0.7798, 0.9413], ["O", 0.8502, 0.6546, 0.8512], ["Hf", 0.9513, 0.0923, 0.9192], ["O", 0.9551, 0.2038, 0.068], ["O", 0.1216, 0.859, 0.726], ["Hf", 0.356, 0.6596, 0.3222], ["O", 0.5131, 0.0406, 0.3813], ["O", 0.9505, 0.0759, 0.7458], ["La", 0.6597, 0.9506, 0.0111], ["O", 0.6819, 0.6332, 0.3872], ["O", 0.4067, 0.2328, 0.5119], ["La", 0.6182, 0.445, 0.2897], ["O", 0.3073, 0.6952, 0.829]]}, "run_times": ["r²SCAN and HSE06 on the channel in our DFT code, 2 runs (3 to 12 atoms): 17 to 235 s each on 16 vCPUs (AMD EPYC, Intel Xeon).", "melt, quench and vibrations of the glass with PET-MAD, 6 runs (98 atoms): 1,473 to 1,861 s each on 4 vCPUs (AMD EPYC).", "r²SCAN relaxation of the glass in our DFT code, 6 runs (98 atoms): 194 to 507 s each on 16 vCPUs (AMD EPYC, Intel Xeon).", "levels of the glass in our DFT code, once with HSE06 and twice with dielectric-dependent PBE0, 6 runs (98 atoms): 481 to 1,260 s each on 16 vCPUs (AMD EPYC, Intel Xeon).", "melt and quench of the film with PET-MAD, 16 runs (138 atoms): 2,335 to 3,879 s each on 4 vCPUs (AMD EPYC).", "relaxation of the sheet on the film with PET-MAD and D3, 16 runs (174 atoms): 405 to 807 s each on 4 vCPUs (AMD EPYC).", "r²SCAN+rVV10 relaxation of the stack in our DFT code, 16 runs (174 atoms): 125 to 255 s each on 16 vCPUs (AMD EPYC, Intel Xeon)."]}